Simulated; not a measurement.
{"formula": "PbCd2NpO6", "space_group": "R3", "property": "band gap", "method": {"name": "HSE06, without phonons or spin–orbit coupling", "program": "dft", "known_error": "We have no test on such magnets, and in our tests on four magnetic dioxides of actinides HSE06 missed the measured gap by 0.3 eV on average."}, "notes": ["Whether the gap is direct is judged in the zone of the magnetic cell, which is twice as large as the crystal's primitive cell and folds its bands.", "Spin–orbit coupling, which is left out, splits a partly filled f shell, and may change this gap markedly.", "The remaining notes are on the crystal's structure and ground state.", "A partly filled 5f shell has several states in r²SCAN, and a calculation can end in one that is up to 0.1 eV per atom above the lowest, with another gap and another ranking of the magnetic orders.", "The ground state's moments on neptunium are the spins alone, without the orbital moments that spin–orbit coupling brings. The real moments on neptunium, and their order, may be quite different, or they may vanish.", "r²SCAN puts the filled 5f levels of neptunium too high and the empty ones too low, so the real gap may be much wider than r²SCAN's, as it was by 1.5 to 2 eV in our tests of three dioxides.", "r²SCAN can choose the wrong magnetic order, or give one to a crystal that really has none."], "values": {"band_gap_eV": 2.91, "gap_type": "indirect", "least_direct_gap_eV": 2.95, "band_gap_with_spin_orbit_eV": null}, "structure": {"cell": {"a": 5.792, "c": 15.592}, "sites": [["Pb", "3a", 0, 0, 0], ["Cd", "3a", 0, 0, 0.2118], ["Cd", "3a", 0, 0, 0.7259], ["Np", "3a", 0, 0, 0.5154], ["O", "9b", 0.0318, 0.3511, 0.1135], ["O", "9b", 0.0609, 0.6782, 0.2667]], "relaxed_in": "r²SCAN", "starting_structure": "a calculated one from the Alexandria database"}, "ground_state": {"method": "r²SCAN", "program": "dft", "energy_above_hull_meV_per_atom": 52, "band_gap_eV": 1.97, "band_gap_with_spin_orbit_eV": 1.73, "magnetic_order": "antiferromagnetic"}, "notes_on_the_results": {"notes": ["HSE06 with spin–orbit coupling isn't set up here for magnets. The change that the coupling makes in r²SCAN would leave a gap of 2.68 eV, but what it does to this partly filled shell there needn't hold in HSE06."]}, "run_times": {"this_property": ["HSE06 single point with band energies, 2 runs (20 atoms, 24 k-points, bands at 5 k-points, spin-polarised): 8.4 to 12 min each on 16 vCPUs (Intel Xeon).", "PBEsol+U single point, 2 runs (20 atoms, 12 k-points, spin-polarised): 38 to 68 s each on 4 vCPUs (Intel Xeon).", "PBEsol+U search for the lowest filling of the orbitals (20 atoms, 12 k-points, spin-polarised, light settings): 35 s on 4 vCPUs (Intel Xeon).", "Together these used 5.5 vCPU-hours."]}}